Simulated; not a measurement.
{"formula": "Hf4FeNiP2", "space_group": "Pm", "property": "altermagnetism and spin splitting", "method": {"name": "r²SCAN", "program": "dft", "known_error": "Its classing of a given order agreed with a second analysis for all 137 antiferromagnets in our tests, so it is as sure as the calculated order and structure."}, "notes": ["The values leave out spin–orbit coupling.", "The remaining notes are on the crystal's structure and ground state.", "r²SCAN puts the magnetic metals Cr, Fe and Co too low in energy beside many of their compounds, so one that has been made can seem unstable, most of all where that element is among its competing phases.", "r²SCAN can give a metal moments that are too large, or that the real one lacks, and can choose the wrong order."], "caution": "The crystal's structure or ground state is in some doubt; see the notes after the results.", "structure": {"cell": {"a": 5.197, "b": 3.551, "c": 7.471, "beta": 109.24}, "sites": [["Hf", "1a", 0, 0, 0], ["Hf", "1a", 0.4881, 0, 0.4925], ["Hf", "1b", 0.0637, 0.5, 0.6437], ["Hf", "1b", 0.5575, 0.5, 0.1399], ["Fe", "1a", 0.4082, 0, 0.8586], ["Ni", "1b", 0.1352, 0.5, 0.2817], ["P", "1a", 0.9172, 0, 0.3575], ["P", "1b", 0.6414, 0.5, 0.7795]], "relaxed_in": "r²SCAN", "starting_structure": "a calculated one from the Open Quantum Materials Database"}, "values": {"is_altermagnet": false, "largest_spin_moment_within_a_sphere_μB": 1.84}, "ground_state": {"method": "r²SCAN", "program": "dft", "energy_above_hull_meV_per_atom": 57, "magnetic_order": "antiferromagnetic", "kind_of_order_is_decided_in_this_method": false}, "notes_on_the_results": {"notes": ["In the calculated order, spins are parallel out to 7.10 Å, and opposed in all of the Fe–Fe pairs at 7.47 Å and in all at 7.56 Å. The real crystal's pattern can be another.", "It isn't an altermagnet, since a translation takes one spin's atoms to the other's, which makes the two spins' bands the same at every k-point. None of the orders that were searched is one.", "The remaining notes are on the crystal's structure and ground state.", "The magnetic order is undecided, since the lowest states are too close to rank with confidence."]}}